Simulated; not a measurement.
{"formula": "Ni5Zn3", "space_group": "Cmmm", "property": "plasma frequency and Fermi velocity", "method": {"name": "r²SCAN", "program": "The DFT code and BoltzTraP2 26.3.1", "known_error": "In our tests on 28 metals, its plasma frequencies missed the measured ones by 13% in the median and were mostly too high, most of all in the magnets Fe and FeSn, at 1.7 and 2.6 times the measured."}, "notes": ["BoltzTraP2 interpolated the bands from 960 irreducible k-points. The sums over the Fermi surface are at 300 K, without spin–orbit coupling. The plasma frequency is Drude's, unscreened. All electrons are taken to have one mean free path λ, which isn't calculated. Correlations that make electrons heavier are left out.", "These are the figures of the magnetic order that is given, and can change much with that order.", "The remaining notes are on the crystal's structure and ground state.", "r²SCAN can give a metal moments that are too large, or that the real one lacks, and can choose the wrong order."], "structure": {"cell": {"a": 6.684, "b": 7.344, "c": 3.678}, "sites": [["Ni", "2a", 0, 0, 0], ["Ni", "4e", 0.25, 0.25, 0], ["Ni", "4h", 0.2532, 0, 0.5], ["Zn", "2b", 0.5, 0, 0], ["Zn", "4j", 0, 0.2401, 0.5]], "relaxed_in": "r²SCAN", "starting_structure": "a calculated one from the Alexandria database"}, "values": {"plasma_frequency_eV": 4.48, "rms_fermi_velocity_1e5_m_per_s": 3.72, "resistivity_times_mean_free_path_1e-16_ohm_m2": 11.0, "lowest_plasma_frequency_eV": 3.99, "highest_plasma_frequency_eV": 5.07, "resistivity_times_mean_free_path_along_best_axis_1e-16_ohm_m2": 9.09, "resistivity_times_mean_free_path_along_worst_axis_1e-16_ohm_m2": 13.1, "spin_polarisation_of_current_percent": 36}, "ground_state": {"method": "r²SCAN", "program": "dft", "energy_above_hull_meV_per_atom": 28, "magnetic_order": "ferromagnetic"}, "notes_on_the_results": {"notes": ["The plasma frequency is 5.07 eV along a, 4.32 along c and 3.99 along b, with a root mean square of 4.48.", "The resistivity times λ is 9.09 × 10⁻¹⁶ Ω m² along a, 11.5 along c and 13.1 along b, with a harmonic mean of 11.0.", "The mean plasma frequency is 3.69 eV for the majority spin and 2.54 eV for the minority spin, which add in squares. In these sums the two spins have 0.16 and 0.47 states per eV and atom, with root-mean-square velocities of 6.08 and 2.44 × 10⁵ m/s. With one relaxation time, the current's spin polarisation is 36%, in favour of the majority spin."]}, "run_times": {"this_property": ["r²SCAN single point with band energies, 6 runs (8 atoms, 1,000 k-points, spin-polarised): from 23 s to 32 s (both of those: bands at 480 k-points) on 16 vCPUs (AMD EPYC), summing to 2.6 min.", "BoltzTraP2, band interpolation and Boltzmann transport, 3 runs (8 atoms, 15 bands): from 16 s (366 irreducible k-points) to 18 s (960 irreducible k-points) on 4 vCPUs (AMD EPYC), summing to 51 s.", "Together these used 46 vCPU-minutes."]}}